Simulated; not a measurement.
{"formula": "Ru5RhGa6", "space_group": "Immm", "property": "plasma frequency and Fermi velocity", "method": {"name": "r²SCAN", "program": "The DFT code and BoltzTraP2 26.3.1", "known_error": "In our tests on 28 metals, its plasma frequencies missed the measured ones by 13% in the median and were mostly too high, most of all in the magnets Fe and FeSn, at 1.7 and 2.6 times the measured."}, "notes": ["BoltzTraP2 interpolated the bands from 12926 irreducible k-points. The sums over the Fermi surface are at 300 K, without spin–orbit coupling. The plasma frequency is Drude's, unscreened. All electrons are taken to have one mean free path λ, which isn't calculated. Correlations that make electrons heavier are left out.", "These are the figures of the magnetic order that is given, and can change much with that order."], "caution": "The crystal's structure or ground state is in some doubt; see the notes after the results.", "values": {"plasma_frequency_eV": 5.78, "rms_fermi_velocity_1e5_m_per_s": 4.58, "resistivity_times_mean_free_path_1e-16_ohm_m2": 8.29, "lowest_plasma_frequency_eV": 5.4, "highest_plasma_frequency_eV": 6.08, "resistivity_times_mean_free_path_along_best_axis_1e-16_ohm_m2": 7.81, "resistivity_times_mean_free_path_along_worst_axis_1e-16_ohm_m2": 9.35, "spin_polarisation_of_current_percent": -1}, "structure": {"cell": {"a": 4.242, "b": 5.996, "c": 12.716}, "sites": [["Ru", "2a", 0, 0, 0], ["Ru", "4i", 0, 0, 0.3353], ["Ru", "4j", 0.5, 0, 0.1672], ["Rh", "2d", 0.5, 0, 0.5], ["Ga", "4h", 0, 0.2527, 0.5], ["Ga", "8l", 0, 0.2486, 0.1674]], "relaxed_in": "r²SCAN", "starting_structure": "a calculated one from the Alexandria database"}, "ground_state": {"method": "r²SCAN", "program": "dft", "energy_above_hull_meV_per_atom": 3, "magnetic_order": "ferromagnetic", "kind_of_order_is_decided_in_this_method": false}, "notes_on_the_results": {"notes": ["The plasma frequency is 6.08 eV along a, 5.83 along b and 5.40 along c, with a root mean square of 5.78.", "The resistivity times λ is 7.81 × 10⁻¹⁶ Ω m² along b, 7.87 along a and 9.35 along c, with a harmonic mean of 8.29.", "The mean plasma frequency is 4.07 eV for the majority spin and 4.10 eV for the minority spin, which add in squares. In these sums the two spins have 0.34 and 0.48 states per eV and atom, with root-mean-square velocities of 5.00 and 4.26 × 10⁵ m/s. With one relaxation time, the current's spin polarisation is 1%, in favour of the minority spin.", "The remaining notes are on the crystal's structure and ground state.", "The magnetic order is undecided, since the lowest states are too close to rank with confidence. DFT often gives a metal weak moments that the real one lacks, so this one's may not be real."]}, "run_times": {"this_property": ["r²SCAN single point with band energies, 38 runs (12 atoms, 540 k-points, spin-polarised): from 28 s (bands at 93 k-points) to 1.7 min (bands at 646 k-points) on 16 vCPUs, summing to 31 min.", "BoltzTraP2, band interpolation and Boltzmann transport, 4 runs (12 atoms, 18 bands): from 13 s (93 irreducible k-points) to 41 s (1,455 irreducible k-points) on 4 vCPUs (AMD EPYC), summing to 91 s.", "BoltzTraP2, band interpolation and Boltzmann transport, 2 runs (12 atoms, 18 bands): 78 s (4,232 irreducible k-points) and 9.8 min (12,926 irreducible k-points) on 32 vCPUs.", "Together these used 14 vCPU-hours."]}}